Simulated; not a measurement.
{"formula": "Am3N2", "space_group": "P-3m1", "property": "relaxed structure and formation energy", "method": {"name": "r²SCAN+rVV10", "program": "dft", "known_error": "On compounds of Pa to Cm in our tests, with or without rVV10, it missed over 50 measured formation enthalpies by 0.07 to 0.08 eV per atom and 147 volumes by 2.2% on average."}, "notes": ["DFT took every step of the relaxation. No distortion of lower symmetry was looked for, except any that an order of spins or orbitals brings, so the crystal may be unstable against one.", "The values with spin–orbit coupling rest on a further run, with no atom moved and the spins started along c. All the others leave it out. With Pa to Cm we haven't tested the coupling's effect on the formation energy against measurement, and it can differ much between functionals and between programs.", "The hull is built from a list of measured and predicted phases of these elements, in the same method. Most of those were relaxed by a learned potential and then loosely by DFT, which in a few left the potential's cell as it was.", "In our tests the cohesive energies of Th to Cm missed by up to 1 eV per atom.", "The density takes Am's mass number as 243.", "The states at the Fermi level are averaged over about 0.1 eV.", "A label such as Am1 counts that element's sites, in the structure's order.", "Nearly all the compounds of Am from which the hull is built are copies of like elements' compounds, so a missing competing phase is likelier than usual.", "A partly filled 5f shell has several states in r²SCAN, and a calculation can end in one that is up to 0.1 eV per atom above the lowest, with another gap and another ranking of the magnetic orders. In our tests, r²SCAN's volumes for metals with moments on americium ran from 4 to 15% too large. In our tests against measurement, r²SCAN bound trivalent americium too weakly, by about 0.8 eV for each Am atom, and tetravalent by 0.4. So it can make americium divalent where it really isn't.", "The moments on americium are the spins alone, without the orbital moment. In trivalent americium, the usual kind, the orbital moment cancels the spin, so americium may really have no moment.", "Americium has no stable isotope, so this crystal is radioactive.", "DFT can miss strong correlation in the 5f bands of americium, so the real states at the Fermi level may be quite different.", "r²SCAN+rVV10 can give a metal moments that are too large, or that the real one lacks, and can choose the wrong order."], "caution": "Some of these results are doubtful; see the notes after them.", "values": {"formation_energy_eV_per_atom": -1.158, "energy_above_hull_meV_per_atom": 0, "cohesive_energy_eV_per_atom": 4.65, "band_gap_eV": 0.0, "states_at_fermi_level_per_eV_per_atom": 0.69, "unenhanced_sommerfeld_coefficient_mJ_per_K2_per_mol_of_atoms": 1.62, "density_g_per_cm3": 12.97, "volume_Å3_per_atom": 19.4, "magnetic_order": "ferromagnetic", "kind_of_order_is_decided_in_this_method": false, "net_moment_μB_per_formula_unit": 20.79, "formation_energy_with_spin_orbit_eV_per_atom": -1.216, "band_gap_with_spin_orbit_eV": 0.0, "states_at_fermi_level_with_spin_orbit_per_eV_per_atom": 0.9, "dimensions_of_bonding": 2, "is_polar": false, "nearest_neighbours_Å": {"Am–N": 2.42}, "neighbours": {"Am1": "6 N at 2.55 Å [AmN₆ octahedron]", "Am2": "3 N at 2.42 Å [AmN₃, with angles of 93°]", "N": "6 Am (3 at 2.42 and 3 at 2.55 Å)"}, "shortest_distances_of_other_pairs_Å": {"Am–Am": 3.51}, "lowest_mixture_of_other_formulas": [{"formula": "Am6N5", "space_group": "C2/m", "share_of_atoms": 0.55, "formation_energy_eV_per_atom": -1.283, "structure_is_by_analogy": true}, {"formula": "Am2N", "space_group": "R-3m", "share_of_atoms": 0.45, "formation_energy_eV_per_atom": -0.942, "structure_is_by_analogy": true}], "energy_above_that_mixture_meV_per_atom": -28}, "structure": {"cell": {"a": 3.512, "c": 9.078}, "sites": [["Am", "1a", 0, 0, 0], ["Am", "2d", "1/3", "2/3", 0.3151], ["N", "2d", "1/3", "2/3", 0.8301]], "relaxed_in": "r²SCAN+rVV10", "before_relaxation": {"source": "a guess, made by putting other elements into another crystal's structure, with its cell estimated from like compounds, by learned potentials and a fit to DFT's volumes", "space_group": "P-3m1", "cell": {"a": 3.55, "c": 9.006}, "sites": [["Am", "1a", 0, 0, 0], ["Am", "2d", "1/3", "2/3", 0.3066], ["N", "2d", "1/3", "2/3", 0.8306]]}}, "notes_on_the_results": {"notes": ["Through its 6 N, Am1 shares edges with 12 Am, and corners with 6 Am (Am–N–Am 176°). Through its 3 N, Am2 shares edges with 3 Am, and corners with 9 Am (Am–N–Am 93 to 176°).", "The strongest bonds, judged by their lengths, form layers, and the shortest contact between those is Am–Am at 3.92 Å.", "The formation energy is relative to double hcp Am (antiferromagnetic in r²SCAN+rVV10, unlike the real metal) and N₂ molecules.", "Another structure of this formula, one built by analogy with a form of Ca₃N₂, in space group C2/m, lies 14 meV per atom above the crystal.", "The relaxed crystal is itself among the listed phases, one built by analogy with a form of Sm₃N₂.", "The magnetic order is undecided, since the lowest states are too close to rank with confidence.", "Spin–orbit coupling's change in the states at the Fermi level is so large that it may come from a sharp peak in the density of states, and is then unreliable."]}, "run_times": {"relaxation_and_ground_state": ["r²SCAN+rVV10 single point, 7 runs (spin-polarised): from 40 s (5 atoms, 400 k-points, light settings) to 2.0 min (10 atoms, 200 k-points, light settings) on 4 vCPUs (Intel Xeon), summing to 7.8 min.", "r²SCAN+rVV10 single point, 8 runs (spin-polarised): from 18 s (5 atoms, 1,125 k-points) to 62 s (10 atoms, 200 k-points, light settings) on 16 vCPUs, summing to 4.9 min.", "r²SCAN+rVV10 relaxation, 6 runs (spin-polarised): from 42 s (5 atoms, 432 k-points, 6 steps) to 3.3 min (10 atoms, 242 k-points, 11 steps) on 16 vCPUs (Intel Xeon), summing to 9.0 min.", "r²SCAN+rVV10 single point with band energies (5 atoms, 1,152 k-points, bands at 316 k-points, spin-polarised): 44 s on 16 vCPUs (Intel Xeon).", "r²SCAN+rVV10 single point with density of states (5 atoms, 243 k-points, 1,944-point k-mesh for the density of states, spin-polarised): 17 s on 16 vCPUs (Intel Xeon).", "r²SCAN+rVV10+SOC single point with density of states (5 atoms, 243 k-points, 1,944-point k-mesh for the density of states): 58 s on 16 vCPUs (Intel Xeon).", "Together these used 4.7 vCPU-hours."]}}